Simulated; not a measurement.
{"formula": "Ca2Rh2Zn", "space_group": "C2/c", "property": "Bader charges", "method": {"name": "r²SCAN, with Bader's analysis of the density", "program": "our DFT code", "known_error": "In our tests on over 100 crystals, our DFT code's and VASP's mean charges of an element differed by 0.01 e in the median, and by about 0.3 e at most, in perchlorates, where our DFT code's match a calculation with all the electrons."}, "notes": ["A Bader charge is not an oxidation state: in a salt it's usually smaller, and in an alloy it also counts how the atoms share the space.", "Our own script averages the atoms' charges, and gives any maximum of the density on a bond between two like atoms of a non-metal or metalloid to those atoms.", "Electrons between the atoms, as in an electride, count as an atom's unless the density has a maximum there."], "structure": {"cell": {"a": 9.777, "b": 5.556, "c": 7.692, "beta": 103.45}, "sites": [["Ca", "8f", 0.1478, 0.1407, 0.1467], ["Rh", "8f", 0.133, 0.3573, 0.5076], ["Zn", "4e", 0, 0.6131, 0.25]], "relaxed_in": "r²SCAN", "starting_structure": "a calculated one, made by putting other elements into a structure from the Materials Project or the Crystallography Open Database and relaxing it with the learned potential PET-OMat"}, "values": {"mean_charges_e": {"Ca": 1.32, "Rh": -1.27, "Zn": -0.1}, "mean_basin_volumes_Å3": {"Ca": 14.2, "Rh": 27.1, "Zn": 19.1}}, "ground_state": {"method": "r²SCAN", "program": "our DFT code", "energy_above_hull_meV_per_atom": 26, "magnetic_order": "none"}, "notes_on_the_results": {"notes": ["The remaining notes are on the crystal's structure and ground state.", "The crystal lies 26 meV per atom above another structure of this formula, one from OQMD in space group Immm."]}, "run_times": {"this_property": ["Our DFT code, r²SCAN single point with Bader charges (10 atoms, 450 k-points): 19 s on 16 vCPUs (Intel Xeon)."]}}